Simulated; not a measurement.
{"formula": "Sr2SnO4", "space_group": "Cmce", "property": "dielectric response", "method": {"name": "r²SCAN perturbation theory, at 0 K", "program": "dft", "known_error": "In our tests against measurements, in r²SCAN, electronic permittivities of main-group and closed-shell compounds were typically 4% too high (65 crystals), and static ones under 20 were 4% off (85, mostly measured at room temperature)."}, "notes": ["The indices and the reflectance, at normal incidence, hold well below the gap and above the vibrations, and the polarisability is by Clausius and Mossotti's relation. A single permittivity is a mean over directions, and the single index and the reflectance follow from the mean electronic permittivity. The principal indices are listed lowest first, and the birefringence is their spread.", "Tensors have x along a and y in the plane of a and b, and a Born tensor is that of the atom at its site's listed position, with a row for each direction of the field. An element's sites are numbered in the structure's order.", "The listed frequencies are harmonic, at Γ and transverse, with each degenerate set given once. Stability away from Γ wasn't calculated.", "The values leave out spin–orbit coupling.", "The remaining notes are on the crystal's structure and ground state.", "The gap in r²SCAN is typically 20 to 30% too narrow, by our tests."], "caution": "Some of these results are doubtful; see the notes after them.", "values": {"static_permittivity": 17.9, "electronic_permittivity": 3.64, "ionic_permittivity": 14.2, "refractive_index": 1.91, "principal_refractive_indices": [1.896, 1.913, 1.914], "birefringence": 0.018, "reflectance_below_the_gap": 0.097, "electronic_polarisability_Å3_per_formula_unit": 11.6, "static_permittivity_tensor": [[28.4, 0, 0], [0, 11.1, 0], [0, 0, 14.2]], "electronic_permittivity_tensor": [[3.59, 0, 0], [0, 3.66, 0], [0, 0, 3.66]], "born_charges_e": [{"site": "Sr", "mean": 2.44, "tensor": [[2.31, 0, 0], [0, 2.61, 0.01], [0, -0.04, 2.39]]}, {"site": "Sn", "mean": 4.06, "tensor": [[4.22, 0, 0], [0, 3.64, 0.2], [0, -0.07, 4.32]]}, {"site": "O1", "mean": -2.26, "tensor": [[-2.51, 0, 0.67], [0, -1.69, 0], [0.63, 0, -2.58]]}, {"site": "O2", "mean": -2.21, "tensor": [[-1.91, 0, 0], [0, -2.74, 0.03], [0, -0.01, -1.97]]}], "infrared_active_frequencies_cm-1": [101, 126, 138, 151, 183, 202, 215, 252, 257, 260, 276, 346, 362, 548, 550, 664, 678], "permittivity_that_each_adds": [6.49, 0.12, 0.17, 1.1, 1.06, 0.18, 0.03, 0.1, 0.31, 1.42, 1.77, 0.76, 0.02, 0.0, 0.36, 0.18, 0.17], "other_optical_frequencies_cm-1": [19, 48, 81, 120, 124, 125, 141, 167, 180, 189, 211, 230, 272, 283, 327, 356, 359, 395, 496, 564, 574, 767], "highest_polar_longitudinal_frequency_cm-1": 742}, "structure": {"cell": {"a": 5.718, "b": 12.535, "c": 5.807}, "sites": [["Sr", "8f", 0, 0.1469, 0.4873], ["Sn", "4a", 0, 0, 0], ["O", "8e", 0.25, 0.4833, 0.25], ["O", "8f", 0, 0.1628, 0.0468]], "relaxed_in": "r²SCAN", "starting_structure": "a calculated one from the Materials Project"}, "ground_state": {"method": "r²SCAN", "program": "dft", "energy_above_hull_meV_per_atom": 0, "magnetic_order": "none"}, "notes_on_the_results": {"notes": ["Of the 14.2 that the ions add to the mean permittivity, 6.49 comes from the vibration at 101 cm⁻¹ (kinetic energy 43% Sr, 41% O and 16% Sn), 1.77 from that at 276 cm⁻¹ (77% O and 23% Sn) and 1.42 from that at 260 cm⁻¹ (76% O and 24% Sn). The polar vibrations' mean frequency, weighted by what each adds and taken over inverse squares, is 133 cm⁻¹.", "The lowest optical vibration's kinetic energy is 64% O and 36% Sr, and the highest one's 100% O.", "The lowest frequency is too near zero to tell whether the crystal would distort, since for such a vibration a real one under 20 cm⁻¹ can't be told from an imaginary one.", "The structure's symmetry forbids piezoelectricity."]}, "run_times": {"this_property": ["r²SCAN DFPT Γ-point phonons, permittivity and Born charges with their ground state (14 atoms, 48 k-points, 128-point k-mesh for the field's response in a reduced basis): 3.3 min on 16 vCPUs (AMD EPYC)."]}}